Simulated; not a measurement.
{"formula": "RbAg2TaS4", "space_group": "Ama2", "property": "refractive index and optical absorption", "method": {"name": "r²SCAN+rVV10 by independent particles, moved to HSE06's gap, without excitons, local fields, phonons or spin–orbit coupling", "program": "dft", "known_error": "In our tests on 54 crystals with direct gaps over 1.2 eV, it missed the refractive index measured below the gap by 3% on average, while Abbe numbers were about a quarter too high, and absorption near the edge was often only half the measured."}, "notes": ["The onsets share the error of HSE06's gap. In our tests on nine compounds of Cu with an early transition metal, HSE06 was usually too wide, by 0.3 eV on average, and in two such oxides of Ag it was within 0.25.", "Coordinates of k are in the reciprocal axes of the conventional cell.", "The remaining notes are on the crystal's structure and ground state.", "r²SCAN+rVV10 puts Cu's and Ag's filled d levels too high, so such a compound's gap is typically 0.6 to 1.1 eV too narrow, and can close."], "values": {"refractive_index_at_long_wavelengths": 2.24, "electronic_permittivity": 5.0, "refractive_index_at_589_nm": 2.37, "refractive_index_at_589_nm_by_polarisation": {"along a": 2.32, "along b": 2.39, "along c": 2.41}, "birefringence_at_long_wavelengths": 0.083, "birefringence_at_589_nm": 0.092, "abbe_number": 11, "onset_of_direct_absorption_at_1_per_μm_eV": 3.24, "onset_above_band_gap_eV": 0.2, "onset_of_direct_absorption_at_10_per_μm_eV": 3.48, "direct_absorption_at_589_nm_per_μm": 0, "efficiency_of_an_ideal_solar_cell_0.5_μm_thick_by_direct_absorption_percent": 2.6}, "structure": {"cell": {"a": 7.678, "b": 19.075, "c": 5.926}, "sites": [["Rb", "4b", 0.25, 0.1765, 0], ["Ag", "4a", 0, 0, 0.3195], ["Ag", "4b", 0.25, 0.3829, 0.2496], ["Ta", "4b", 0.25, 0.3822, 0.7485], ["S", "4b", 0.25, 0.2841, 0.5316], ["S", "4b", 0.25, 0.4834, 0.5287], ["S", "8c", 0.0016, 0.3778, 0.9695]], "relaxed_in": "r²SCAN+rVV10", "starting_structure": "a guess, made by putting other elements into another crystal's structure, and relaxing or resizing it with learned potentials"}, "ground_state": {"method": "r²SCAN+rVV10", "program": "dft", "energy_above_hull_meV_per_atom": 13, "magnetic_order": "none"}, "notes_on_the_results": {"notes": ["Every transition is moved up by 0.68 eV, which makes the least direct gap 3.09 eV, as in HSE06. The band gap in HSE06 is 3.04 eV, and without phonons nothing is absorbed between the two.", "The transition across r²SCAN+rVV10's least direct gap, at the zone-boundary point k = (0, 0.5, 0.5), is weak: its Kane energy 2|p|²/m is 0.01 eV, as a mean over polarisations (0.00 along a, 0.00 along b and 0.03 along c). That is summed over the 2 transitions within about 0.03 eV of the lowest. The first transition at that point whose mean Kane energy is 1 eV or more lies 1.24 eV higher.", "The polarisations' onsets lie close together: their spread, from where one reaches 1 per μm to where all do, is 0.06 eV.", "Up to 10 eV, the mean ε₂, smoothed by 0.1 eV, has peaks of 6.5 at 4.4 eV, 5.3 at 6.2 eV and 5.0 at 9.2 eV.", "Sunlight (AM1.5G) offers 1.7 mA/cm² above the band gap of 3.04 eV, of which a film 500 nm thick on a mirror, with no reflection at its front, absorbs 1.0 by direct transitions. With only the radiative loss of a perfect absorber with that gap, a film's efficiency would be 2.6%."]}, "run_times": {"this_property": ["HSE06 single point with band energies (16 atoms, 36 k-points, bands at 6 k-points): 25 s on 16 vCPUs (AMD EPYC).", "r²SCAN+rVV10 single point with independent-particle optics (16 atoms, 48 k-points, 172 bands, k·p interpolation between the k-points): 2.7 min on 4 vCPUs (Intel Xeon).", "r²SCAN+rVV10 single point with independent-particle optics (16 atoms, 48 k-points, 1 k-point for the optics, 39 empty bands): 95 s on 4 vCPUs (Intel Xeon).", "Together these used 24 vCPU-minutes."]}}